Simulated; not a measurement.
{"formula": "Sr2PdPtAl4", "space_group": "Amm2", "property": "electric field gradients and quadrupole couplings", "method": {"name": "r²SCAN", "program": "our DFT code", "known_error": "These runs use's own PAW data, which differ from the ground state's."}, "notes": ["The gradients are for atoms at rest. Vzz is the tensor's principal value of largest size. A coupling is the size of eQVzz/h, for the isotope's tabulated quadrupole moment Q (Stone, IAEA, INDC(NDS)-0833, 2021). A site's number counts its element's sites in the structure's order.", "Spin–orbit coupling is left out, which can move the gradients at and beside Pt. In our tests it moved some heavy elements' by next to nothing, and Bi's in Bi₂Se₃ by over half.", "We haven't compared a gradient at Pt with measurement, so the known error doesn't cover it."], "caution": "Some of these results are doubtful; see the notes after them.", "structure": {"cell": {"a": 7.394, "b": 4.236, "c": 11.457}, "sites": [["Sr", "2a", 0, 0, 0], ["Sr", "2b", 0.5, 0, 0.0939], ["Pd", "2a", 0, 0, 0.2689], ["Pt", "2b", 0.5, 0, 0.8238], ["Al", "4c", 0.1897, 0, 0.7278], ["Al", "4c", 0.3127, 0, 0.3648]], "relaxed_in": "r²SCAN", "starting_structure": "a calculated one from the Open Quantum Materials Database"}, "values": {"sites": {"Sr1": {"Vzz_1e21_V_per_m2": -6.47, "asymmetry": 0.96, "isotope": "87Sr", "quadrupole_coupling_size_MHz": 47.7, "highest_NQR_line_MHz": 7.32}, "Sr2": {"Vzz_1e21_V_per_m2": -8.02, "asymmetry": 0.76, "isotope": "87Sr", "quadrupole_coupling_size_MHz": 59.2, "highest_NQR_line_MHz": 9.39}, "Pd": {"Vzz_1e21_V_per_m2": 7.34, "asymmetry": 0.0, "isotope": "105Pd", "quadrupole_coupling_size_MHz": 117, "highest_NQR_line_MHz": 35.1}, "Pt": {"Vzz_1e21_V_per_m2": 23.3, "asymmetry": 0.45, "Vzz_axis": "along c"}, "Al1": {"Vzz_1e21_V_per_m2": 2.99, "asymmetry": 0.15, "isotope": "27Al", "quadrupole_coupling_size_MHz": 10.6, "highest_NQR_line_MHz": 3.17}, "Al2": {"Vzz_1e21_V_per_m2": 3.25, "asymmetry": 0.16, "isotope": "27Al", "quadrupole_coupling_size_MHz": 11.5, "highest_NQR_line_MHz": 3.44}}}, "ground_state": {"method": "r²SCAN", "program": "our DFT code", "energy_above_hull_meV_per_atom": 3, "magnetic_order": "none"}, "notes_on_the_results": {"notes": ["By Löwdin's projections in our DFT code, Pt's d orbitals hold 9.05 electrons, and dxy + dx²−y² − (dxz + dyz)/2 − dz² is −0.10, with z along the axis of Vzz. These counts move charge from anions to cations, so they compare only between sites with like neighbours, and to about 0.03 electron. A positive imbalance makes Vzz more positive, but uneven p orbitals, which aren't counted, often outweigh it.", "The gradient at Pd and Pt is what is left of large parts that cancel. In our repeats of gradients over 0.3 × 10²¹ V/m² that passed our other checks, our DFT code's and VASP's sizes differed by over a quarter at 3 of 36 sites of Pd.", "At Sr1, Sr2, Pd, Al1 and Al2, a coarser mesh of k-points may change the gradient by up to a quarter, or by 0.04 × 10²¹ V/m² where it is small.", "Where the asymmetry is near 1, Vzz's sign and axis say little."]}, "run_times": {"this_property": ["Our DFT code, r²SCAN single point with electric field gradients (8 atoms, 2,240 k-points): 1.7 min on 4 vCPUs (Intel Xeon).", "Our DFT code, r²SCAN single point with electric field gradients on a coarser k-mesh as a check (8 atoms, 1,120 k-points): 71 s on 4 vCPUs (Intel Xeon).", "Our DFT code, r²SCAN single point (8 atoms, 540 k-points): 35 s on 4 vCPUs (AMD EPYC).", "Together these used 14 vCPU-minutes."]}}